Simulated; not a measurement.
{"material": "amorphous SiO₂/largely crystalline HfO₂ with an oxide layer of 50% Gd and 50% Sm", "family": "dipole layers between amorphous silica and largely crystalline hafnia", "design": {"dopant": "Sm", "codopant": "Gd", "share": 50}, "added_cations_1e14_per_cm2": {"Gd": 3.63, "Sm": 3.63}, "method": "Learned potentials made this structure. NEP89 quenched the two films, and PET-MAD relaxed them, and then, with every mass set to 25 u, melted the middle of the stack at 5000 K, held it at 3200 K for 4.5 ps, cooled it to 1400 K in 9 ps and then to 100 K, and relaxed it. r²SCAN in VASP at 420 eV (PAW, Γ point, dipole correction) then relaxed it for up to 12 steps, towards 0.12 eV/Å. Atoms tagged 0 stayed where the potentials put them, and those tagged 2 moved as one body. A threshold shift is the vacuum step of a blank, which is the same stack with a layer of HfO₂, less this stack's. The learned potential is poor for open 4f shells, so it melted Y in place of Gd, and only the DFT relaxation tells the two apart. There Gd is trivalent, with its 4f electrons held in the core, so their levels are left out of the gap. The learned potential is poor for open 4f shells, so it melted Y in place of Sm, and only the DFT relaxation tells the two apart. There Sm is trivalent, with its 4f electrons held in the core, so their levels are left out of the gap. Our DFT code has no PAW file of Eu, Gd or Yb with 4f in the core, so VASP calculated these cells. The undoped ones are our DFT code's.", "check_against_measurements": "This method missed its check: for six elements, differences between mean shifts were 0.32 V off, where 0.25 was allowed and predicting no change gives 0.44. That supports a large change's direction, and not its size. The other quantities are unchecked. Measured with Gd alone, in other stacks: about −0.35 V from a cap of unknown dose, though +0.11 V without the gate's silicon overlayer (Caraveo-Frescas et al., Applied Physics Letters, 2012). No measured shift was compared for Sm.", "limits": "There is no silicon channel, gate metal or fixed charge, and the layer was put at the interface by hand. The potentials have no explicit long-range electrostatics. PET-MAD's energies favour large dipoles more than r²SCAN's do, so it probably exaggerates differences between layers. The slab's free faces can set its gap. The melt's height is fixed by an assumed volume for each oxide, which the added thickness mostly repeats.", "note": "This is one small glass. Its step scatters from glass to glass by 0.6 to 1.2 V, depending on the layer, so only the mean of many is a prediction. A state's shares are of its weight inside VASP's PAW spheres, and another division would give other shares.", "caution": "Some of these results are doubtful; see the notes after them.", "zero_of_the_shifts": "The blank only adds HfO₂ to HfO₂, which should shift nothing, yet its vacuum step lies 0.26 ± 0.05 V from that of the stack with no layer, for an unknown cause. So the zero of these shifts is unsure by about that much, and those from the blank were mostly more negative than the measured ones.", "threshold_shift_of_all_cells_V": {"mean": -0.564, "standard_error": 0.083, "cells": 127, "mean_from_the_stack_with_no_layer": -0.296}, "r2SCAN": {"vacuum_step_hafnia_less_silica_eV": -1.014, "slab_gap_eV": 4.497, "highest_filled_state_shares": {"O": 0.95, "Si": 0.0, "Hf": 0.05, "Gd": 0.0, "Sm": 0.0}, "lowest_empty_state_shares": {"O": 0.24, "Si": 0.03, "Hf": 0.21, "Gd": 0.14, "Sm": 0.39}, "threshold_shift_V": -0.808, "largest_force_left_eV_per_angstrom": 0.152, "dopants": {"Gd": {"effective_coordination_number": 4.43, "oxygen_bond_angstrom": 2.232, "share_of_its_oxygens_on_Si": 0.47, "share_of_its_oxygens_on_Hf": 0.47}, "Sm": {"effective_coordination_number": 4.84, "oxygen_bond_angstrom": 2.315, "share_of_its_oxygens_on_Si": 0.67, "share_of_its_oxygens_on_Hf": 0.33}}, "Si_O_Si_bridges": 41, "oxygens_on_one_Si": 14, "O_O_bonds": 0}, "structure_from_the_learned_potentials": {"cell_angstrom": [10.5, 10.5, 29.0], "elements": "O O Si O O O O O O Si Si Si Si O O Si O Si O O O Si Si O O Si O O Si O O O O Si O Si Si O O Si O O O O O O O O Si O O O Si O O O O Si Si Si Si O Si Si O O O O O Si O O Hf O O Hf O Hf Hf O O O Hf Hf O O Hf O Hf O Hf O O O Hf O Hf O O O O O Hf O O O O O O O O O O O O O O O O Hf O O Hf Hf O O O Hf O O Hf Hf O O O Hf O O Hf Hf O Hf Hf Hf O Gd O O O O Gd O Sm Sm Sm O O Gd O O O Gd O Sm", "tags": "11001001010010001110111011101010100111100110100101100101011000010011101021212121212121112222221211111221222211121111211111121122221122221221212211111111111111111111", "positions_angstrom": [[7.549, 7.306, 13.832], [4.562, 8.549, 9.73], [0.344, 5.976, 6.029], [9.718, 9.804, 5.218], [0.971, 5.006, 14.632], [4.152, 6.838, 7.716], [7.251, 0.693, 5.102], [9.496, 3.96, 10.628], [0.529, 8.757, 7.336], [7.18, 2.778, 13.423], [0.458, 9.596, 8.708], [3.5, 6.407, 6.289], [4.562, 8.314, 11.312], [6.832, 5.11, 6.579], [0.654, 3.058, 7.761], [5.507, 4.121, 6.448], [6.775, 0.19, 9.536], [9.625, 8.121, 10.832], [7.928, 5.462, 9.015], [6.113, 8.684, 7.722], [5.574, 3.223, 13.766], [7.263, 7.145, 12.302], [8.747, 5.354, 10.41], [4.323, 5.068, 5.832], [0.332, 8.482, 11.875], [1.8, 8.993, 11.396], [3.074, 3.519, 13.803], [5.189, 3.599, 7.956], [1.441, 1.988, 8.682], [5.562, 2.706, 5.576], [4.837, 9.749, 12.078], [8.28, 10.356, 7.305], [4.087, 1.247, 13.605], [6.818, 10.139, 7.988], [4.544, 0.043, 5.186], [4.226, 2.744, 12.877], [1.403, 3.607, 13.953], [8.152, 3.678, 14.32], [9.629, 9.176, 9.591], [5.759, 1.071, 5.739], [3.595, 9.379, 7.336], [3.011, 7.904, 11.664], [7.75, 5.744, 11.636], [9.48, 6.137, 6.959], [7.435, 1.171, 13.928], [8.721, 3.647, 7.309], [3.735, 7.748, 5.327], [1.669, 9.258, 9.795], [0.486, 8.895, 5.702], [2.988, 1.723, 8.486], [9.827, 6.595, 10.386], [1.92, 6.02, 6.507], [4.563, 8.34, 8.14], [1.197, 2.502, 10.191], [1.916, 9.595, 5.258], [5.696, 7.311, 11.838], [0.292, 7.362, 5.133], [3.687, 10.225, 13.178], [7.675, 0.736, 15.538], [8.717, 0.44, 5.834], [3.476, 9.358, 5.708], [0.119, 4.393, 5.55], [10.071, 3.192, 6.545], [10.489, 2.786, 11.213], [9.642, 1.796, 5.832], [0.574, 0.648, 8.332], [2.257, 10.252, 12.343], [4.255, 2.735, 11.323], [9.706, 1.404, 11.46], [8.234, 5.179, 7.446], [8.155, 8.395, 11.533], [5.866, 0.78, 7.335], [6.537, 5.801, 22.371], [1.225, 7.963, 18.071], [4.789, 6.914, 22.08], [6.542, 6.792, 18.484], [6.536, 4.428, 23.843], [4.783, 4.182, 19.736], [1.29, 3.137, 23.471], [6.449, 0.286, 20.234], [3.039, 4.428, 23.842], [4.787, 0.235, 18.251], [8.289, 8.388, 23.467], [2.929, 1.522, 18.463], [1.291, 9.643, 21.885], [3.234, 7.063, 16.402], [8.326, 4.18, 19.753], [9.225, 1.022, 15.966], [3.037, 5.801, 22.369], [3.038, 9.678, 23.843], [10.038, 0.554, 22.367], [10.038, 4.431, 23.844], [3.039, 1.987, 23.898], [6.539, 7.237, 23.896], [1.24, 9.346, 19.705], [1.29, 4.392, 21.888], [10.043, 6.754, 18.531], [6.589, 3.01, 19.711], [6.585, 8.274, 19.927], [4.809, 5.55, 18.292], [4.786, 8.099, 18.207], [8.287, 4.392, 21.888], [8.289, 3.137, 23.471], [3.05, 5.51, 20.207], [10.039, 1.989, 23.895], [3.038, 7.237, 23.894], [4.789, 1.666, 22.081], [10.039, 7.24, 23.895], [8.235, 5.623, 18.395], [3.623, 9.333, 14.488], [1.343, 5.475, 18.236], [8.287, 9.642, 21.883], [10.064, 0.263, 20.23], [10.042, 8.233, 20.023], [2.946, 1.235, 16.407], [2.95, 0.267, 20.123], [8.288, 6.917, 22.08], [3.065, 2.997, 19.926], [6.51, 5.481, 20.252], [6.421, 1.449, 18.483], [2.989, 8.25, 19.936], [4.651, 2.782, 17.966], [9.988, 1.62, 18.655], [6.538, 0.552, 22.371], [8.805, 3.124, 17.891], [10.024, 2.97, 20.141], [10.038, 9.68, 23.837], [1.29, 8.387, 23.467], [4.788, 9.639, 21.886], [1.29, 1.669, 22.08], [8.311, 9.396, 19.752], [1.322, 4.134, 19.764], [4.789, 4.39, 21.886], [6.539, 1.987, 23.897], [6.539, 9.678, 23.842], [4.789, 8.385, 23.47], [10.077, 5.503, 20.193], [8.288, 1.668, 22.08], [3.038, 0.552, 22.372], [3.044, 6.796, 18.461], [1.288, 6.917, 22.079], [4.775, 9.395, 19.797], [10.038, 5.803, 22.372], [4.789, 3.136, 23.469], [0.782, 2.51, 14.979], [4.956, 8.444, 16.057], [8.452, 8.144, 18.074], [7.102, 9.731, 15.676], [0.74, 3.411, 12.507], [1.061, 0.2, 18.085], [4.881, 2.077, 9.271], [6.531, 7.054, 16.476], [8.437, 7.941, 15.726], [7.829, 0.52, 11.467], [4.529, 2.462, 15.8], [6.572, 1.68, 16.357], [8.22, 0.468, 18.424], [1.253, 7.013, 15.603], [0.148, 8.85, 15.294], [7.151, 2.514, 11.84], [1.209, 2.712, 18.202], [0.883, 0.352, 15.773], [9.848, 6.25, 16.434], [9.605, 3.953, 15.883]]}, "structure_after_r2SCAN": {"cell_angstrom": [10.5, 10.5, 29.0], "elements": "O O Si O O O O O O Si Si Si Si O O Si O Si O O O Si Si O O Si O O Si O O O O Si O Si Si O O Si O O O O O O O O Si O O O Si O O O O Si Si Si Si O Si Si O O O O O Si O O Hf O O Hf O Hf Hf O O O Hf Hf O O Hf O Hf O Hf O O O Hf O Hf O O O O O Hf O O O O O O O O O O O O O O O O Hf O O Hf Hf O O O Hf O O Hf Hf O O O Hf O O Hf Hf O Hf Hf Hf O Gd O O O O Gd O Sm Sm Sm O O Gd O O O Gd O Sm", "tags": "11001001010010001110111011101010100111100110100101100101011000010011101021212121212121112222221211111221222211121111211111121122221122221221212211111111111111111111", "positions_angstrom": [[7.191, 7.17, 13.687], [4.482, 8.633, 9.714], [0.344, 5.976, 6.029], [9.718, 9.804, 5.218], [0.629, 4.755, 14.724], [4.152, 6.838, 7.716], [7.251, 0.693, 5.102], [9.322, 3.787, 10.43], [0.529, 8.757, 7.336], [6.817, 2.66, 13.438], [0.458, 9.596, 8.708], [3.5, 6.407, 6.289], [4.46, 8.206, 11.257], [6.832, 5.11, 6.579], [0.654, 3.058, 7.761], [5.507, 4.121, 6.448], [6.744, 0.143, 9.538], [9.569, 7.987, 10.753], [7.853, 5.481, 8.98], [6.113, 8.684, 7.722], [5.232, 3.139, 13.77], [7.112, 6.975, 12.14], [8.678, 5.241, 10.351], [4.323, 5.068, 5.832], [0.259, 8.356, 11.812], [1.726, 8.865, 11.337], [2.696, 3.301, 13.79], [5.189, 3.599, 7.956], [1.428, 1.99, 8.696], [5.562, 2.706, 5.576], [4.734, 9.539, 12.195], [8.28, 10.356, 7.305], [3.869, 1.099, 13.612], [6.818, 10.139, 7.988], [4.544, 0.043, 5.186], [3.916, 2.602, 12.88], [1.022, 3.432, 13.906], [7.8, 3.555, 14.319], [9.616, 9.086, 9.549], [5.759, 1.071, 5.739], [3.595, 9.379, 7.336], [2.917, 7.758, 11.574], [7.683, 5.566, 11.587], [9.48, 6.137, 6.959], [7.053, 1.063, 13.988], [8.721, 3.647, 7.309], [3.735, 7.748, 5.327], [1.65, 9.195, 9.756], [0.486, 8.895, 5.702], [2.978, 1.746, 8.51], [9.797, 6.445, 10.364], [1.92, 6.02, 6.507], [4.563, 8.34, 8.14], [1.1, 2.43, 10.211], [1.916, 9.595, 5.258], [5.596, 7.124, 11.558], [0.292, 7.362, 5.133], [3.509, 10.068, 13.196], [7.162, 0.591, 15.588], [8.717, 0.44, 5.834], [3.476, 9.358, 5.708], [0.119, 4.393, 5.55], [10.071, 3.192, 6.545], [10.322, 2.703, 11.144], [9.642, 1.796, 5.832], [0.574, 0.648, 8.332], [2.161, 10.137, 12.252], [3.968, 2.651, 11.33], [9.577, 1.32, 11.478], [8.234, 5.179, 7.446], [8.081, 8.197, 11.432], [5.866, 0.78, 7.335], [5.889, 5.327, 22.275], [0.59, 7.535, 18.017], [4.14, 6.44, 21.984], [5.923, 6.356, 18.402], [5.888, 3.954, 23.747], [4.142, 3.728, 19.665], [0.642, 2.663, 23.375], [5.77, -0.165, 20.163], [2.391, 3.954, 23.746], [4.234, -0.363, 18.06], [7.641, 7.913, 23.371], [2.265, 1.099, 18.397], [0.643, 9.168, 21.788], [2.66, 6.861, 16.422], [7.684, 3.735, 19.664], [8.723, 0.858, 16.073], [2.389, 5.327, 22.273], [2.39, 9.204, 23.747], [9.39, 0.08, 22.271], [9.39, 3.956, 23.748], [2.39, 1.513, 23.802], [5.89, 6.763, 23.8], [0.612, 8.91, 19.626], [0.642, 3.918, 21.791], [9.414, 6.342, 18.482], [5.97, 2.557, 19.698], [5.989, 7.831, 19.86], [4.164, 4.996, 18.122], [4.157, 7.52, 18.318], [7.638, 3.918, 21.792], [7.641, 2.663, 23.375], [2.433, 5.059, 20.119], [9.39, 1.515, 23.799], [2.389, 6.762, 23.798], [4.14, 1.192, 21.985], [9.39, 6.766, 23.799], [7.623, 5.173, 18.269], [3.255, 9.17, 14.475], [0.682, 5.025, 18.164], [7.639, 9.168, 21.787], [9.439, -0.186, 20.127], [9.431, 7.797, 19.972], [2.441, 1.013, 16.349], [2.372, -0.18, 20.026], [7.64, 6.442, 21.984], [2.35, 2.562, 19.827], [5.848, 5.038, 20.14], [5.786, 1.003, 18.467], [2.318, 7.808, 19.879], [4.057, 2.244, 18.102], [9.331, 1.166, 18.558], [5.89, 0.077, 22.274], [8.119, 2.681, 17.927], [9.406, 2.514, 20.059], [9.39, 9.206, 23.741], [0.641, 7.913, 23.371], [4.14, 9.165, 21.79], [0.642, 1.194, 21.984], [7.692, 8.945, 19.692], [0.642, 3.682, 19.679], [4.141, 3.916, 21.789], [5.891, 1.513, 23.801], [5.891, 9.204, 23.746], [4.141, 7.911, 23.373], [9.42, 5.055, 20.114], [7.64, 1.194, 21.983], [2.39, 0.077, 22.275], [2.41, 6.361, 18.41], [0.64, 6.443, 21.982], [4.142, 8.924, 19.74], [9.389, 5.328, 22.275], [4.141, 2.662, 23.373], [0.345, 2.243, 14.774], [4.362, 8.383, 16.237], [7.834, 7.7, 18.071], [6.574, 9.592, 15.685], [0.427, 3.474, 12.429], [0.508, -0.209, 18.011], [4.879, 2.092, 9.343], [5.882, 6.847, 16.453], [7.882, 7.723, 15.681], [7.689, 0.346, 11.558], [3.989, 2.474, 15.86], [6.023, 1.5, 16.388], [7.572, 0.011, 18.367], [0.714, 6.834, 15.546], [-0.405, 8.68, 15.194], [6.856, 2.367, 11.856], [0.525, 2.291, 18.044], [0.385, 0.153, 15.66], [9.318, 5.996, 16.391], [9.224, 3.662, 15.988]]}, "notes_on_the_results": {"known_limit": "Where our DFT code holds a lanthanide's 4f shell in the core, it uses pslibrary's PAW files with an added f projector. That projector was set by agreement with VASP, so a repeat in VASP isn't wholly independent. "}, "run_times": ["melt and quench of 2 cells with the learned potential PET-MAD, 64 runs (164 atoms): 3,923 to 6,856 s each on 4 vCPUs (AMD EPYC).", "r²SCAN relaxation in VASP, 127 runs (164 atoms): 1,276 to 7,498 s each on 16 vCPUs (AMD EPYC, Intel Xeon).", "HSE06 single point in VASP, 4 runs (164 atoms): 1,474 to 2,266 s each on 16 vCPUs (AMD EPYC)."]}